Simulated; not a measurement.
{"formula": "NdGdH2Cl4", "space_group": "P-6m2", "property": "refractive index and optical absorption", "method": {"name": "r²SCAN+rVV10 by independent particles, moved to HSE06's gap, without excitons, local fields, phonons or spin–orbit coupling", "program": "our DFT code", "known_error": "We have no test on magnets or with 4f electrons held in the core, and in our tests on 54 other crystals with direct gaps over 1.2 eV, it missed the refractive index measured below the gap by 3% on average."}, "notes": ["Spin–orbit coupling, which is left out, may lower the onsets.", "The onsets rest on HSE06's gap, which is too narrow in such halides, and leave out excitons, which lower a real edge and so take back part of that error. In our tests on five, that gap lay from 1.5 eV under the measured edge of absorption to 0.3 above it.", "The remaining notes are on the crystal's structure and ground state.", "Nd is calculated as trivalent, with its 4f electrons held in the core, so their moment and levels are left out. Its PAW file is pslibrary's, regenerated with an added f projector that was set by agreement with VASP.", "The gap in r²SCAN+rVV10 is usually too narrow, but the 4f levels that are left out, above all Pr's and Tb's, can really lie inside a wide gap, and make the real one narrower still.", "r²SCAN+rVV10 can choose the wrong magnetic order, or give one to a crystal that really has none."], "caution": "Some of these results are doubtful; see the notes after them.", "structure": {"cell": {"a": 3.846, "c": 12.928}, "sites": [["Nd", "1a", 0, 0, 0], ["Gd", "1b", 0, 0, 0.5], ["H", "1c", "1/3", "2/3", 0], ["H", "1f", "2/3", "1/3", 0.5], ["Cl", "2h", "1/3", "2/3", 0.3656], ["Cl", "2i", "2/3", "1/3", 0.1395]], "relaxed_in": "r²SCAN+rVV10", "starting_structure": "a calculated one from the Open Quantum Materials Database"}, "values": {"refractive_index_at_long_wavelengths": 1.91, "electronic_permittivity": 3.64, "refractive_index_at_589_nm": 1.94, "refractive_index_at_589_nm_by_polarisation": {"across c": 1.99, "along c": 1.85}, "birefringence_at_long_wavelengths": 0.121, "birefringence_at_589_nm": 0.133, "abbe_number": 38, "onset_of_direct_absorption_at_1_per_μm_eV": 5.26, "onset_above_band_gap_eV": 0.04, "onset_of_direct_absorption_at_10_per_μm_eV": 5.75, "direct_absorption_at_589_nm_per_μm": 0, "efficiency_of_an_ideal_solar_cell_0.5_μm_thick_by_direct_absorption_percent": 0.0}, "ground_state": {"method": "r²SCAN+rVV10", "program": "our DFT code", "energy_above_hull_meV_per_atom": 4, "magnetic_order_without_the_4f_moments_of_Nd": "antiferromagnetic"}, "notes_on_the_results": {"notes": ["Every transition is moved up by 1.48 eV, which makes the least direct gap 5.22 eV, as in HSE06. That is also its band gap.", "The transition across r²SCAN+rVV10's least direct gap is forbidden or nearly so: its Kane energy 2|p|²/m is under 0.01 eV. The first transition at that point whose mean Kane energy is 1 eV or more lies 0.82 eV higher.", "The polarisations' onsets lie close together: their spread, from where one reaches 1 per μm to where all do, is 0.07 eV.", "Up to 12 eV, the mean ε₂, smoothed by 0.1 eV, has peaks of 0.70 at 5.8 eV and 7.4 at 9.4 eV.", "In a magnet one shift for all transitions is crude, and those within an ion's own shell, which colour many such crystals, are missing. Local fields would lower the index and the absorption most for light polarised perpendicular to its layers. In our tests on four layered semiconductors, that index less the one within the layers was 0.2 to 0.6 too high, so a large birefringence may be half the real one, and a small one many times too small or of the wrong sign. The 4f electrons of Nd are held in the core, so every transition from or to them is missing, and the real crystal can absorb light below these onsets. r²SCAN+rVV10 misplaces the f levels of Gd, so the transitions from or to them are unreliable.", "The order of its spins splits polarisations that the given structure makes alike, so the spread of the onsets is unsure, and the birefringence may owe something to that order."]}, "run_times": {"this_property": ["Our DFT code, HSE06 single point with band energies (32 atoms, 15 k-points, bands at 5 k-points, spin-polarised): 8.3 min on 32 vCPUs (Intel Xeon).", "Our DFT code, r²SCAN+rVV10 single point with independent-particle optics (32 atoms, 144 k-points, 312 bands, k·p interpolation between the k-points, spin-polarised): 8.1 min on 16 vCPUs (Intel Xeon).", "Our DFT code, r²SCAN+rVV10 single point with independent-particle optics (32 atoms, 144 k-points, 1 k-point for the optics, 134 empty bands, spin-polarised): 3.4 min on 16 vCPUs (Intel Xeon).", "Together these used 7.5 vCPU-hours."]}}